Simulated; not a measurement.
{"subject": "A step of wet etching: the Ge–Si bond of Ge(OSiH₃)(SiH₃)₂–SiH₃, attacked in water by water, with 3 further water molecules", "context": "The cluster is a free molecule that stands for one site of SiGe under its native oxide, with no lattice to hold it. The etchant is met in rinses and every aqueous bath. Clusters and etchants are crossed systematically, so this needn't be a workable etch, and one step's rate isn't a film's etch rate.", "cluster_smiles": "[SiH3][O][Ge:1]([SiH3])([SiH3])[SiH3:2]", "etchant_smiles": "[OH2:3]", "numbered_atoms": "1 is the centre, 2 leaves it, and 3 or an atom like it attacks. Protons on N, O, S and halogens are free to move, so the names are of the starting forms.", "total_charge": 0, "method": {"search": "A learned potential (OrbMol-v2), with a correction for the solvent that we fitted to DFT, searched at random for the complexes, intermediates and saddles, with protons passing directly or by way of the other molecules. It kept only paths on which the named etchant breaks the named bond, though a water may bind the centre too, and which leave the cluster's other bonds whole. So an attack by another of the molecules, on another bond or on a capping group may be faster. Most of that search ran on a quicker network that we taught to copy the potential, which then refined the lowest. All structures are closed shells, so no path by way of radicals, or of the solid's own electrons and holes, was searched.", "structures_and_vibrations": "B3LYP-D4 in PySCF, in a C-PCM continuum of water with SMD's radii (but at least 2 Å for metals), then converged the lowest candidates, followed each saddle downhill to both its ends by relaxations in short steps, and gave the vibrations, by differences of its forces. Its basis is def2-SVP on H to F, and def2-TZVP on heavier atoms without the main groups' f functions, with diffuse functions on N, chalcogens and halogens. Every structure, vibration and energy here is from DFT or beyond. ", "energies": "Final energies are single points by PySCF, in the def2-TZVPD basis with density fitting, in SMD's continuum of water at 25 °C, with SMD18's radii for Br and I and at least 2 Å for each metal. Elements past Kr have def2's scalar-relativistic core potentials, and there is no other relativity, no spin–orbit coupling and no counterpoise correction. The second continuum is C-PCM, with 1.2 times the van der Waals radii (1.32 Å for H, and at least 2.4 Å for metals) and no surface tensions. The values in a vacuum are on the same structures. There most ions with two or more negative charges don't bind their last electrons, which only the basis holds in. CCSD(T) is a composite estimate of its basis limit in a vacuum, with ωB97M-V's solvation energy added: Hartree–Fock in quadruple zeta, MP2's correlation extrapolated from triple and quadruple zeta (both by PySCF), and Psi4's DLPNO-CCSD(T) less its local MP2 in triple zeta, with its normal cut-offs, but for a tight one on pairs and looser ones on triples. The bases are jun-cc-pV(n+d)Z for H, B to F and Al to Cl, cc-pwCVnZ for the d block, and aug-cc-pwCVnZ less its highest diffuse shell for the heavier p block, with core potentials from Cu on. The d block's outer cores and the heavier p block's d shells are correlated, and other cores are frozen. On 14 small reactions of ours, the local approximation was 0.014 eV (0.6% of their mean size) from canonical CCSD(T) on average, and at most 0.04 eV (3%), and bound every complex a little too weakly.", "charges_and_bond_orders": "Charges, Wiberg's bond orders (both in intrinsic atomic orbitals) and frontier levels are ωB97M-V's in SMD. Atoms are numbered by their lines in that point's own structure, and angles are in degrees.", "free_energies": "A free energy adds to each method's energy the zero-point and thermal terms of a rigid rotor and harmonic oscillator, with Grimme's free-rotor entropy for soft modes, at 1 mol/L. Each state is the lowest arrangement that was found for it, with no symmetry number or entropy of conformers, so values are for one bond. Changes of conformer and of hydrogen bonds, the moves of protons away from an intermediate's centre or within the reactants' and products' complexes, and a metal's uptake of water are all taken to be fast.", "barriers_and_rates": "The barrier is the largest rise in free energy along the path, from the separate reactants, their complex, or any intermediate that is reached before that rise's top. B3LYP-D4, with estimated thermal terms, judges which minima off the path are so reached. But where such a minimum seemed deep enough to raise the barrier, and its way in lay within about 30 kJ/mol of that top, ωB97M-V at 25 °C settles it for all methods. Every method's barrier is along the path that is lowest by ωB97M-V, which needn't be its own lowest. Rates are Eyring's, with no tunnelling or recrossing. The continuum is that of pure water at 25 °C at every temperature, which is a rough stand-in for a hot or concentrated bath, and its own entropy is counted in the energy. Bringing molecules together costs a gas's entropy here, so a barrier from the separate reactants probably grows too fast with temperature, by roughly 15 kJ/mol in 100 K, and these rates give no reliable activation energy."}, "known_errors": "These calculations missed their check against measurements, in every method. On 31 measured rates of molecules in water, ωB97M-V's barriers are 13 kJ/mol (17%) off on average, which is over a hundredfold in rate. It orders 49 of 53 clearly different pairs of molecules' rates rightly, but its differences are about as far off as the measured ones are large. Against 19 etch rates of Si, Ge and their compounds, each taken as one site's barrier, it's 27 kJ/mol (30%) off, and orders only 16 of 21 clear pairs rightly, so it doesn't predict selectivities. Its 22 activation energies are 30 kJ/mol (51%) too low on average. No molecule tested an oxidation, fluoride's attack on Si, or any bond of Si or Ge but Si–O, and nothing tested HfO₂, ZrO₂, a low-k film or any III–V compound but AlN. For bonds of Ge, ωB97M-V rightly makes SiGe slower than Si in TMAH, but with a barrier 40 kJ/mol (46%) too high. That of Ge in H₂O₂ is 57 (83%) too high, which wrongly makes it slower than Si there, though it really etches far faster. In our own tests, three new searches in place of the one, with an earlier and less thorough way of following them up, moved 102 barriers by 4 kJ/mol (6%) on average, 13 of them by over 10, and by at most 26. Converging and vibrating the structures again in a triple-zeta basis on every atom moved 21 smaller cases' barriers by 1.2 kJ/mol (1.4%) on average, and by at most 4. The forces leave out the grid's response. Adding it, on a finer grid, moved 34 structures' free energies by 0.3 kJ/mol on average (0.4% of a typical barrier), and by at most 3.", "separate_reactants": {"about": "The zero of every level is the cluster alone at 1 mol/L, and the etchant together with its waters at 13.8 mol/L, which is pure water's 55.3 shared among such clusters, each in the continuum.", "cluster": {"centre": "Ge3", "centre's_charge": 0.31, "centre's_neighbours": [{"atoms": "Ge3–Si6", "group": "SiH₃, which leaves", "length_ang": 2.404, "bond_order": 0.96, "charge": 0.43}, {"atoms": "Ge3–O2", "group": "O(Si)", "length_ang": 1.848, "bond_order": 0.69, "charge": -0.98, "hydrogen_bonds_accepted": 0, "angle_from_the_leaving_atom": 106}, {"atoms": "Ge3–Si4", "group": "SiH₃", "length_ang": 2.397, "bond_order": 0.97, "charge": 0.45, "angle_from_the_leaving_atom": 114}, {"atoms": "Ge3–Si5", "group": "SiH₃", "length_ang": 2.403, "bond_order": 0.96, "charge": 0.43, "angle_from_the_leaving_atom": 114}], "highest_filled_eV": -9.372, "lowest_empty_eV": 0.672}, "etchant_with_its_waters": {"molecules": "4 H₂O", "highest_filled_eV": -11.552}}, "mechanism": "direct: no adduct of the new group was found to lie on the path", "lowest_path_found": [{"point": "the reactants' complex", "molecules": "GeSi₄H₁₂O + 4 H₂O", "free_energy_at_25_C_kJ_per_mol": {"ωB97M-V": 21.7, "PBE0-D3(BJ)": 18.7, "r²SCAN-D4": 20.5, "LC-ωPBE-D3(BJ)": 20.8, "ωB97M-V in C-PCM": 27.9}, "energy_without_thermal_terms_by_ωB97M-V_kJ_per_mol": -28.4, "centre": "Ge3", "centre's_charge": 0.29, "centre's_neighbours": [{"atoms": "Ge3–Si6", "group": "SiH₃, which leaves", "length_ang": 2.4, "bond_order": 0.96, "charge": 0.44}, {"atoms": "Ge3–O2", "group": "O(Si)", "length_ang": 1.86, "bond_order": 0.67, "charge": -0.95, "hydrogen_bonds_accepted": 1, "angle_from_the_leaving_atom": 104}, {"atoms": "Ge3–Si4", "group": "SiH₃", "length_ang": 2.407, "bond_order": 0.96, "charge": 0.43, "angle_from_the_leaving_atom": 114}, {"atoms": "Ge3–Si5", "group": "SiH₃", "length_ang": 2.402, "bond_order": 0.97, "charge": 0.45, "angle_from_the_leaving_atom": 115}]}, {"point": "saddle 1", "what": "Between the two ends of its descents, Ge3–O7 forms, Ge3–Si6 breaks and H24 moves from O7 to Si6.", "unstable_mode_per_cm": "131i", "that_mode_mostly_changes": ["Si6–H24"], "free_energy_at_25_C_kJ_per_mol": {"ωB97M-V": 165.1, "PBE0-D3(BJ)": 160.6, "r²SCAN-D4": 157.6, "LC-ωPBE-D3(BJ)": 173.3, "ωB97M-V in C-PCM": 171.8}, "energy_without_thermal_terms_by_ωB97M-V_kJ_per_mol": 125.7, "centre": "Ge3", "centre's_charge": 0.78, "centre's_neighbours": [{"atoms": "Ge3–Si6", "group": "SiH₃, which leaves", "length_ang": 3.636, "bond_order": 0.08, "charge": -0.18}, {"atoms": "Ge3–O2", "group": "O(Si)", "length_ang": 1.825, "bond_order": 0.72, "charge": -0.94, "hydrogen_bonds_accepted": 1, "angle_from_the_leaving_atom": 156}, {"atoms": "Ge3–Si4", "group": "SiH₃", "length_ang": 2.407, "bond_order": 0.94, "charge": 0.45, "angle_from_the_leaving_atom": 82}, {"atoms": "Ge3–Si5", "group": "SiH₃", "length_ang": 2.404, "bond_order": 0.94, "charge": 0.45, "angle_from_the_leaving_atom": 77}, {"atoms": "Ge3–O7", "group": "OH₂", "length_ang": 1.914, "bond_order": 0.56, "charge": -0.71, "hydrogen_bonds_accepted": 0, "angle_from_the_leaving_atom": 60}], "other_changing_bonds": [{"atoms": "Si6–H24", "length_ang": 2.097, "bond_order": 0.29}, {"atoms": "O7–H24", "length_ang": 1.075, "bond_order": 0.57}]}, {"point": "the products' complex", "molecules": "GeSi₃H₁₀O₂ + SiH₄ + 3 H₂O", "free_energy_at_25_C_kJ_per_mol": {"ωB97M-V": 0.0, "PBE0-D3(BJ)": 16.9, "r²SCAN-D4": 6.5, "LC-ωPBE-D3(BJ)": 5.9, "ωB97M-V in C-PCM": 7.5}, "energy_without_thermal_terms_by_ωB97M-V_kJ_per_mol": -35.8, "centre": "Ge3", "centre's_charge": 0.83, "centre's_neighbours": [{"atoms": "Ge3–Si6", "group": "SiH₄, which leaves", "length_ang": 4.234, "bond_order": 0, "charge": 0.57}, {"atoms": "Ge3–O2", "group": "O(Si)", "length_ang": 1.843, "bond_order": 0.67, "charge": -0.96, "hydrogen_bonds_accepted": 1}, {"atoms": "Ge3–Si4", "group": "SiH₃", "length_ang": 2.404, "bond_order": 0.94, "charge": 0.43}, {"atoms": "Ge3–Si5", "group": "SiH₃", "length_ang": 2.406, "bond_order": 0.94, "charge": 0.42}, {"atoms": "Ge3–O9", "group": "OH", "length_ang": 1.81, "bond_order": 0.78, "charge": -0.83, "hydrogen_bonds_accepted": 1}]}], "barrier": {"at_25_C_kJ_per_mol": {"ωB97M-V": 165.1, "PBE0-D3(BJ)": 160.6, "r²SCAN-D4": 157.6, "LC-ωPBE-D3(BJ)": 173.3, "ωB97M-V in C-PCM": 171.8}, "range_over_the_methods_kJ_per_mol": 15.7, "that_range_as_percent_of_ωB97M-V's_barrier": 10, "by_ωB97M-V_it_runs": "from the separate reactants to saddle 1", "its_parts_by_ωB97M-V_kJ_per_mol": {"energy_in_a_vacuum": 152.1, "the_continuum": -26.4, "zero_point_energy": -6.2, "thermal_enthalpy": -0.4, "minus_T_times_entropy": 46.0}, "the_same_rise_by_the_structures'_B3LYP-D4_kJ_per_mol": 168.2}, "rates": [{"celsius": 25, "barrier_by_ωB97M-V_kJ_per_mol": 165.1, "log10_of_the_rate_per_second_in_pure_water": {"ωB97M-V": -16.1, "PBE0-D3(BJ)": -15.3, "r²SCAN-D4": -14.8, "LC-ωPBE-D3(BJ)": -17.6, "ωB97M-V in C-PCM": -17.3}}, {"celsius": 80, "barrier_by_ωB97M-V_kJ_per_mol": 174.1, "log10_of_the_rate_per_second_in_pure_water": {"ωB97M-V": -12.9, "PBE0-D3(BJ)": -12.2, "r²SCAN-D4": -11.8, "LC-ωPBE-D3(BJ)": -14.1, "ωB97M-V in C-PCM": -13.9}}, {"celsius": 160, "barrier_by_ωB97M-V_kJ_per_mol": 187.2, "log10_of_the_rate_per_second_in_pure_water": {"ωB97M-V": -9.6, "PBE0-D3(BJ)": -9.1, "r²SCAN-D4": -8.7, "LC-ωPBE-D3(BJ)": -10.6, "ωB97M-V in C-PCM": -10.4}}], "net_reaction": {"about": "That bond's reaction with the neutral reagent, between separate molecules in the continuum with no explicit water, each at 1 mol/L but for water, which is pure. Against eight measured equilibria, ωB97M-V's net reactions are 28 kJ/mol (109%) too favourable for the four in which HF replaces a borate's OH, and 6 (47%) off on average for the rest.", "smiles": "O + [SiH3][O][Ge]([SiH3])([SiH3])[SiH3] >> [OH][Ge]([SiH3])([SiH3])[O][SiH3] + [SiH4]", "free_energy_at_25_C_kJ_per_mol": {"ωB97M-V": -24.8, "PBE0-D3(BJ)": -7.5, "r²SCAN-D4": -21.0, "LC-ωPBE-D3(BJ)": -13.6, "CCSD(T)": -17.3, "ωB97M-V in C-PCM": -26.1}, "energy_without_thermal_terms_by_ωB97M-V_kJ_per_mol": -7.3}, "other_saddles_or_held_points": {"about": "These are the structures' own B3LYP-D4 energies, with no thermal terms, above the reactants' complex. None is on the paths above.", "list": [{"between": ["an adduct", "a side reaction's product"], "is_a_saddle": true, "energy_kJ_per_mol": 115.7, "changing_bonds_ang": ["O–Ge 2.22"]}, {"between": ["the reactants' complex", "an adduct"], "is_a_saddle": true, "energy_kJ_per_mol": 126.4, "changing_bonds_ang": ["Ge–O 1.92", "O–H 1.49", "O–H 3.40", "O–H 1.04"]}, {"between": ["the products' complex", "an intermediate with the bond broken and a new group on the centre"], "is_a_saddle": true, "energy_kJ_per_mol": 159.7, "changing_bonds_ang": ["O–H 1.19", "O–H 1.06", "O–H 1.23"]}, {"between": ["the reactants' complex", "an intermediate with the bond broken and a new group on the centre"], "is_a_saddle": false, "energy_kJ_per_mol": 171.0, "changing_bonds_ang": ["Ge–Si 3.91"]}, {"between": ["an intermediate with the bond broken and a new group on the centre", "an adduct"], "is_a_saddle": true, "energy_kJ_per_mol": 174.7, "changing_bonds_ang": ["Ge–Si 3.15"]}]}, "starts_in_the_search": 7845, "series": ["Ge–SiH₃, with SiH₃ or OSiH₃ on the centre, in which what changes is the number of OSiH₃ groups on the centre", "Ge(OSiH₃)(SiH₃)₂–SiH₃ with each etchant"], "structures_ang": {"the separate cluster": ["Si 0.336 2.557 1.020", "O -0.371 1.078 1.018", "Ge -0.177 -0.430 -0.033", "Si -1.514 -2.044 1.130", "Si -1.039 0.169 -2.195", "Si 2.171 -0.946 -0.047", "H 1.813 2.440 1.153", "H 0.043 3.295 -0.238", "H -0.200 3.324 2.171", "H -2.918 -1.567 1.206", "H -0.985 -2.236 2.505", "H -1.470 -3.336 0.399", "H -0.219 1.256 -2.787", "H -0.996 -1.019 -3.085", "H -2.444 0.635 -2.061", "H 2.930 0.129 -0.736", "H 2.665 -1.077 1.348", "H 2.375 -2.229 -0.767"], "the reactants' complex": ["Si 0.691 -1.961 2.615", "O 0.453 -1.044 1.268", "Ge 1.602 -0.543 -0.107", "Si 3.244 -2.290 -0.312", "Si 0.180 -0.387 -2.037", "Si 2.512 1.550 0.638", "O -3.578 -0.345 -0.789", "O -1.552 2.887 0.092", "O -3.245 2.126 -1.949", "O -1.924 0.386 1.240", "H 1.284 -3.274 2.248", "H 1.609 -1.284 3.567", "H -0.627 -2.167 3.259", "H 3.985 -2.455 0.964", "H 4.191 -1.894 -1.386", "H 2.592 -3.573 -0.674", "H 1.026 -0.528 -3.249", "H -0.816 -1.487 -1.995", "H -0.517 0.920 -2.076", "H 3.125 1.375 1.979", "H 1.429 2.563 0.720", "H 3.545 2.011 -0.324", "H -2.952 -0.177 -0.036", "H -3.166 -1.053 -1.308", "H -0.654 2.962 -0.265", "H -2.127 2.699 -0.691", "H -4.098 2.585 -1.937", "H -3.434 1.218 -1.602", "H -1.707 1.284 0.897", "H -1.072 -0.103 1.252"], "saddle 1": ["Si -3.154 -0.173 0.214", "O -1.618 -0.060 0.834", "Ge -0.181 0.907 0.259", "Si -0.821 3.210 -0.032", "Si 1.804 0.168 1.395", "Si 2.473 1.877 -2.029", "O -0.142 0.203 -1.521", "O -0.982 -2.205 2.471", "O 0.582 -3.508 0.655", "O 0.026 -2.329 -1.697", "H -4.079 -0.437 1.340", "H -3.511 1.102 -0.458", "H -3.228 -1.281 -0.767", "H 0.334 4.056 0.345", "H -1.972 3.478 0.865", "H -1.203 3.427 -1.446", "H 2.345 -1.011 0.682", "H 1.455 -0.178 2.795", "H 2.762 1.296 1.367", "H 3.811 1.238 -1.722", "H 2.662 3.209 -1.332", "H 2.708 2.306 -3.463", "H 0.225 -2.764 -0.820", "H 0.761 0.677 -1.865", "H -0.535 -1.892 3.272", "H -0.057 -0.831 -1.583", "H 1.513 -3.357 0.877", "H 0.068 -3.046 1.366", "H -0.830 -2.690 -1.976", "H -1.217 -1.391 1.973"], "the products' complex": ["Si -0.936 0.216 2.711", "O -1.099 0.038 1.079", "Ge -0.626 1.038 -0.394", "Si -2.631 1.074 -1.720", "Si 0.519 3.029 0.324", "Si 2.384 -1.511 1.143", "O -0.436 -2.261 -2.158", "O -1.882 -2.477 0.160", "O 0.649 0.045 -1.210", "O 3.026 1.136 -1.957", "H -0.324 -1.011 3.275", "H -0.073 1.386 3.012", "H -2.269 0.423 3.330", "H -2.324 1.651 -3.052", "H -3.644 1.910 -1.029", "H -3.134 -0.313 -1.868", "H 0.821 3.831 -0.886", "H -0.370 3.798 1.228", "H 1.772 2.659 1.022", "H 3.161 -2.183 2.218", "H 2.037 -0.145 1.596", "H 3.225 -1.445 -0.076", "H -1.056 -2.106 -2.887", "H -1.007 -2.418 -1.364", "H -1.616 -1.610 0.543", "H -1.483 -3.140 0.744", "H 1.160 -2.299 0.880", "H 2.179 0.702 -1.693", "H 0.292 -0.784 -1.620", "H 3.686 0.768 -1.351"]}, "run_times": ["search by a learned potential (OrbMol-v2) plus a model of solvation (30 atoms): 770 s on 32 vCPUs (Intel Xeon).", "convergence of saddles, with the descents to their ends, by B3LYP-D4 in C-PCM water, in PySCF, 7 runs (30 atoms): 575 to 1,652 s each on 16 vCPUs (AMD EPYC, Intel Xeon).", "relaxation of the lowest candidates by B3LYP-D4 in C-PCM water, in PySCF, 2 runs (30 atoms): 648 to 941 s each on 16 vCPUs (AMD EPYC, Intel Xeon).", "vibrations by B3LYP-D4 in C-PCM water, in PySCF, 3 runs (30 atoms): 611 to 982 s each on 32 vCPUs (AMD EPYC).", "def2-TZVPD single points in PySCF, in four functionals in SMD water, and in ωB97M-V also in C-PCM and a vacuum, 6 runs (30 atoms): 671 to 1,025 s each on 8 vCPUs (AMD EPYC).", "search by a learned potential (OrbMol-v2) plus a model of solvation, 3 runs (12 to 18 atoms): 31 to 287 s each on 16 vCPUs (AMD EPYC).", "relaxation of the lowest candidates by B3LYP-D4 in C-PCM water, in PySCF, 2 runs (16 to 18 atoms): 111 to 183 s each on 8 vCPUs (AMD EPYC).", "vibrations by B3LYP-D4 in C-PCM water, in PySCF, 2 runs (16 to 18 atoms): 218 to 286 s each on 16 vCPUs (AMD EPYC).", "relaxation of the lowest candidates by B3LYP-D4 in C-PCM water, in PySCF, 3 runs (3 to 12 atoms): 15 to 133 s each on 4 vCPUs (AMD EPYC).", "vibrations by B3LYP-D4 in C-PCM water, in PySCF, 3 runs (3 to 12 atoms): 7 to 235 s each on 4 vCPUs (AMD EPYC, Intel Xeon).", "search by a learned potential (OrbMol-v2) plus a model of solvation, 2 runs (3 to 5 atoms): 10 to 16 s each on 4 vCPUs (AMD EPYC).", "def2-TZVPD single points in PySCF, in four functionals in SMD water, and in ωB97M-V also in C-PCM and a vacuum, 5 runs (3 to 18 atoms): 18 to 283 s each on 4 vCPUs (AMD EPYC)."]}